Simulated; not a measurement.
{"what": "The least recoil energy that knocks In off a surface, as in sputtering and in the ion step of plasma atomic layer etching", "surface": "bare bixbyite In₂O₃(111)", "kick": "It's given to the In atom, 25° from the outward normal, towards one azimuth that was drawn at random from those with no atom straight ahead.", "series": "Other records change the material, its ending, the modifier, its coverage, the kicked atoms or the angle.", "method": "Born–Oppenheimer molecular dynamics in plane-wave PAW DFT, with r²SCAN in VASP, a cutoff of 400 eV and no dipole correction. It has Γ alone, Gaussian smearing of 0.08 eV, whose free energy it follows, and the PAW files In_d and O.", "search": "The kicked atoms are given one common velocity, and the rest start still, at 0 K. Velocity Verlet moves them on VASP's forces, with no thermostat and a time step that keeps each move under about 0.1 Å. As bonds stretch, the electrons are solved again from spin-polarised starts, and a lower state is taken. A trial near the threshold then goes back to about where that state became the lower. The energy that it still gains is added to the outward motion of the kicked atoms and their ligands. A trial ends once the leading atom has turned back, or has come clear, with whatever it carries, by 2.5 Å more than the covalent radii's sum and at least 4 Å, or by 0.8 Å less once it's over the whole slab and pulled by under 0.2 eV/Å. One that does neither in 1.6 ps or 700 steps, or that nears the slab's next image, counts as not leaving. One that is clear counts as leaving if it has energy to spare. That is its kinetic energy along the normal, less the binding that remains and the numerical drift of the total energy, of which a hot molecule, or one with atoms that weren't kicked, is charged only its rise's share. The binding comes from the slab and the fragment calculated apart, each neutral and as it stands. Kicks are tried until one that takes it off and one that doesn't lie within 6%. That assumes that a stronger kick never does less, which can fail where the atom runs into others or can take them with it. Where that seemed likely, a weaker kick was tried too.", "limits": "This is one site and one direction, and counts only the first flight. What leaves is taken to be neutral, and the electrons stay in their lowest state that was found. Their total spin is free to change, which a real flight may be too quick for, and would then cost more. There are no vibrations, which would spread the threshold, and no spin–orbit coupling, which would lower it for a heavy open-shell atom. It isn't the ion energy at which sputtering begins, since an ion passes on only part of its energy, and that has to be turned outwards.", "check_against_measurements": "Three thresholds in r²SCAN were checked against electron-beam damage. A threshold's largest part is the energy to free an atom, which was checked by 24 elements' cohesive energies, without zero-point or spin–orbit terms. In r²SCAN those are a mean of 0.36 eV (6%) off, and the differences between elements 0.51 eV (25%), of which 94% have the right sign. The three thresholds meet the marks that were set beforehand, and those differences miss theirs, of 20%. Neither check has a surface of this sort, so it's unchecked.", "slab": "In₄₈O₇₂, over 178 Å². The slab was cut from the bulk crystal, with 3 trilayers, of which the lowest is held. Its back is bare and relaxed. Its lattice is r²SCAN+rVV10's, from our DFT code. Its free atoms were relaxed in r²SCAN in VASP, to a largest force of 0.04 eV/Å.", "threshold_in_r²SCAN": {"eV": 16.9, "between_eV": [16.56, 17.47], "found": "where the spare energy vanishes, by interpolation", "the_In_leaves_just_above_it_as": "In", "ratio_to_the_frozen_removal_energy": 1.41, "note": "After a kick of 16.56 eV, In comes clear, but too slowly along the normal to get away. It then still has 1.3 eV of sideways motion, and wasn't followed further, so it might bounce off, and a kick under this threshold remove it in the end."}, "doubts": ["Some of these results are doubtful; see the notes after them."], "the_kicked_atoms": {"about": "In r²SCAN, before the kick. Bonds are judged by distance, up to 1.25 times the covalent radii's sum, but none is counted between a compound's cations, and only one for an H on a non-metal. Bader's charges scatter by about 0.1 e between like atoms.", "kicked_mass_Da": 114.8, "depth_of_the_In_under_the_highest_atom_Å": 0.87, "bonds_to_the_rest_Å": {"In–O": [2.1, 2.13, 2.15, 2.15, 2.31]}, "Bader_charges_e": {"the_kicked_In": 1.88, "mean_of_the_atoms_that_hold_it": {"O": -1.25}}, "the_slab's_gap_on_these_k_points_eV": 1.41}, "frozen_removal_energy": {"about": "The energy to take the kicked atoms far away with every atom frozen, theirs and the slab's, as single points on the r²SCAN structure. The slab and the free atoms are each neutral, and each the lowest that a few starting spins led to. The other methods start from r²SCAN's electronic states, and only rVV10 has long-range dispersion. Nothing relaxes, so it's more than a desorption energy.", "eV": {"r²SCAN": 11.93, "r²SCAN+rVV10": 12.22, "PBEsol": 11.97, "RPBE": 10.14, "HSE06": 11.83}, "the_methods": "agree that it costs energy", "spread_eV": 2.08, "spread_%_of_r²SCAN's": 17.5, "moments_in_r²SCAN_μB": {"free In": 1, "the slab that is left": 3.0}}, "trials_in_r²SCAN": [{"kick_eV": 16.56, "outcome": "In comes clear, but would fall back", "after_fs": 231, "steps_calculated": 91, "highest_rise_Å": 6.24, "kinetic_energy_along_the_normal_eV": 1.46, "binding_that_remains_eV": 1.54, "spare_eV": -0.29, "gained_by_changes_of_spin_state_eV": 0.04, "drift_of_the_total_energy_%_of_the_kick": 1.3}, {"kick_eV": 17.47, "outcome": "In leaves", "after_fs": 192, "steps_calculated": 81, "highest_rise_Å": 5.97, "kinetic_energy_along_the_normal_eV": 2.53, "binding_that_remains_eV": 1.74, "spare_eV": 0.57, "gained_by_changes_of_spin_state_eV": 0.01, "drift_of_the_total_energy_%_of_the_kick": 1.3}, {"kick_eV": 18.75, "outcome": "In leaves", "after_fs": 167, "steps_calculated": 76, "highest_rise_Å": 5.82, "kinetic_energy_along_the_normal_eV": 3.77, "binding_that_remains_eV": 1.6, "spare_eV": 1.99, "gained_by_changes_of_spin_state_eV": 0.01, "drift_of_the_total_energy_%_of_the_kick": 1.0}], "the_slowest_flight_that_left": {"about": "In r²SCAN, after the kick of 17.47 eV. The rise, the kinetic energy and the pull are along the normal, for the centre of mass of the kicked atoms with any ligands that hung on them, less any that have broken away. Their moment is that within the PAW spheres, which hold only part of it.", "columns": ["fs", "rise_Å", "kinetic_energy_eV", "the_cell's_potential_energy_eV", "pull_back_eV_per_Å", "moment_μB"], "rows": [[11.42, 0.55, 13.33, 1.45, 2.7, 0.0], [22.16, 1.05, 11.88, 3.28, 3.2, 0.0], [33.76, 1.55, 10.39, 4.79, 2.37, 0.24], [46.1, 2.05, 9.19, 5.76, 2.79, 0.28], [59.28, 2.54, 7.63, 7.47, 3.41, 0.23], [73.63, 3.03, 6.27, 8.71, 1.57, 0.01], [88.96, 3.51, 5.39, 9.39, 1.98, 0.01], [108.15, 4.06, 4.35, 10.45, 1.76, 0.01], [125.82, 4.51, 3.62, 11.12, 1.38, 0.01], [146.82, 5.01, 3.04, 11.73, 0.95, 0.01], [170.82, 5.53, 2.68, 12.16, 0.35, 0.04]], "hardest_pull_eV_per_Å": 3.45, "at_a_rise_of_Å": 2.63, "as_In_comes_clear": {"angle_from_the_normal_deg": 37, "kinetic_energy_of_its_sideways_motion_eV": 1.45, "kinetic_energy_of_the_slab_eV": 1.41, "largest_move_of_an_atom_of_the_slab_Å": 1.71}}, "least_energy_of_a_particle_that_could_give_the_kick": {"about": "By the kinematics of one elastic head-on collision, from the r²SCAN threshold. They hold only for one direct hit from behind the atom, as by an electron that has crossed a thin foil, and aren't thresholds for a plasma's ions.", "an_ion_eV": {"He": 130.0, "Ne": 33.2, "Ar": 22.0, "Kr": 17.3, "Xe": 16.9}, "an_electron_keV": 568.0}, "tests_of_the_method": {"The frozen removal energy in r²SCAN on a shifted 2×2 mesh": {"eV": 11.95, "difference_eV": 0.02, "difference_%": 0.2}}, "structure": {"about": "In Å, with atoms counted from 0.", "cell": [[14.324, 0.0, 0.0], [-7.162, 12.405, 0.0], [0.0, 0.0, 21.9]], "symbols": ["O", "O", "O", "O", "O", "O", "O", "O", "O", "O", "O", "O", "In", "In", "In", "In", "In", "In", "In", "In", "In", "In", "In", "In", "In", "In", "In", "In", "O", "O", "O", "O", "O", "O", "O", "O", "O", "O", "O", "O", "O", "O", "O", "O", "O", "O", "O", "O", "O", "O", "O", "O", "In", "In", "In", "In", "In", "In", "In", "In", "In", "In", "In", "In", "In", "In", "In", "In", "O", "O", "O", "O", "O", "O", "O", "O", "O", "O", "O", "O", "O", "O", "O", "O", "O", "O", "O", "O", "O", "O", "O", "O", "In", "In", "In", "In", "In", "In", "In", "In", "In", "In", "In", "In", "In", "In", "In", "In", "O", "O", "O", "O", "O", "O", "O", "O", "O", "O", "O", "O"], "positions": [[1.769, 9.211, 2.0], [-0.072, 6.263, 2.0], [-1.705, 9.331, 2.0], [3.417, 6.01, 2.369], [-3.668, 6.436, 2.37], [0.243, 12.359, 2.369], [1.933, 3.287, 2.508], [9.039, 9.083, 2.508], [10.505, 0.03, 2.508], [7.343, 6.12, 2.468], [8.788, 2.981, 2.468], [5.347, 3.3, 2.468], [3.259, 8.071, 2.965], [6.966, 1.944, 2.857], [-1.804, 5.543, 2.966], [5.36, 5.396, 2.857], [9.152, 5.06, 2.857], [-1.462, 11.191, 2.966], [7.268, 8.181, 3.105], [-0.003, 8.268, 2.784], [3.6, 2.203, 3.105], [10.611, 2.016, 3.104], [-3.327, 8.433, 3.094], [0.326, 2.225, 3.333], [1.802, 11.065, 3.093], [-5.4, 11.005, 3.333], [5.066, 11.575, 3.333], [1.517, 5.307, 3.093], [6.798, 10.41, 3.373], [12.776, 1.308, 3.37], [1.904, 0.682, 3.372], [5.116, 0.781, 3.595], [5.277, 7.579, 3.595], [11.084, 4.04, 3.595], [-3.326, 10.585, 3.854], [3.665, 9.989, 3.854], [-0.346, 4.232, 3.854], [-1.633, 7.364, 4.07], [0.03, 10.132, 4.069], [1.596, 7.308, 4.069], [8.806, 5.155, 4.974], [7.219, 2.193, 4.974], [5.448, 5.048, 4.974], [10.514, 1.82, 5.247], [3.475, 2.382, 5.247], [7.485, 8.197, 5.248], [1.976, 11.641, 5.391], [1.927, 4.866, 5.392], [-3.916, 8.295, 5.39], [0.304, 1.986, 5.48], [-5.601, 11.14, 5.48], [5.278, 11.677, 5.481], [10.524, 3.994, 5.772], [6.851, 10.215, 5.864], [5.353, 1.286, 5.773], [12.578, 1.355, 5.865], [2.041, 0.827, 5.864], [5.597, 7.117, 5.773], [-0.011, 4.135, 5.996], [7.155, 4.131, 5.997], [3.575, 10.33, 5.996], [-3.587, 10.336, 5.997], [3.785, 4.271, 6.233], [0.298, 10.454, 6.13], [8.965, 6.983, 6.232], [1.738, 6.913, 6.128], [-2.049, 7.437, 6.13], [8.724, 1.143, 6.231], [-0.311, 6.288, 6.523], [-1.568, 9.527, 6.522], [1.865, 8.992, 6.523], [5.175, 9.021, 6.604], [-1.941, 3.404, 6.605], [-3.248, 12.374, 6.602], [3.797, 6.446, 6.753], [10.844, 5.887, 6.753], [6.835, 0.065, 6.755], [5.51, 3.111, 7.029], [7.099, 6.068, 7.029], [8.863, 3.218, 7.028], [1.632, 0.904, 7.922], [7.125, 10.536, 7.922], [12.722, 0.96, 7.923], [-3.842, 10.097, 8.128], [3.502, 10.678, 8.128], [0.333, 4.03, 8.127], [9.202, 7.487, 8.407], [9.043, 0.688, 8.405], [3.233, 4.227, 8.408], [0.357, 10.262, 8.647], [1.545, 6.961, 8.647], [-1.907, 7.584, 8.645], [-3.835, 12.243, 8.91], [-0.326, 6.044, 8.67], [5.356, 9.602, 8.911], [-1.767, 9.663, 8.67], [2.087, 9.1, 8.67], [-1.526, 2.961, 8.91], [7.052, 0.079, 8.897], [14.322, 0.0, 9.228], [10.727, 6.068, 8.897], [3.704, 6.256, 8.896], [11.059, 0.19, 9.036], [7.353, 6.321, 9.144], [1.795, 2.73, 9.036], [8.958, 2.874, 9.143], [5.17, 3.207, 9.144], [8.624, 9.483, 9.036], [6.976, 2.142, 9.546], [5.528, 5.29, 9.546], [8.978, 4.97, 9.545], [-1.932, 4.981, 9.51], [-1.884, 11.585, 9.51], [3.812, 8.242, 9.51], [10.9, 2.254, 9.641], [3.662, 1.835, 9.642], [6.918, 8.313, 9.642], [5.387, 11.458, 10.011], [0.066, 2.008, 10.01], [-5.457, 11.343, 10.009]], "held_atoms": [0, 1, 2, 3, 4, 5, 6, 7, 8, 9, 10, 11, 12, 13, 14, 15, 16, 17, 18, 19, 20, 21, 22, 23, 24, 25, 26, 27, 28, 29, 30, 31, 32, 33, 34, 35, 36, 37, 38, 39], "kicked_atoms": [103], "direction_of_the_kick": [-0.003, -0.423, 0.906], "moves_of_over_0.2_Å_by_the_end_of_the_trial_at_17.47_eV": {"In 64": [-0.07, -0.02, 0.22], "O 75": [-0.04, 0.03, 0.2], "O 77": [0.05, 0.02, 0.27], "O 88": [0.22, -0.01, 0.33], "O 91": [-0.08, -0.03, 0.19], "In 100": [-0.02, 0.0, 0.28], "In 101": [-0.18, -0.03, 0.11], "In 103": [-0.49, -3.09, 5.97], "In 105": [0.07, -0.09, 0.17], "In 106": [0.06, -0.2, 0.38], "In 107": [0.08, 0.02, 0.23], "O 108": [0.14, -0.15, 0.33], "O 109": [-0.31, -0.81, 1.48], "O 110": [0.57, -0.48, 0.25], "O 111": [0.18, -0.06, 0.08], "O 114": [0.12, -0.17, 0.07], "O 116": [0.06, 0.86, 0.74]}}, "notes_on_the_results": {"doubts": ["At 17.47 eV, In came clear with no moment, though it has an odd number of electrons when neutral. So it's probably an ion there, and the binding that remains, 1.74 eV (10% of the kick), includes the cost of making it neutral. As an ion, it may leave after a weaker kick."]}, "run_times": ["r²SCAN relaxation in VASP (120 atoms): 1,227 s on 32 vCPUs (AMD EPYC).", "single point in VASP (r²SCAN), 7 runs (119 to 120 atoms): 359 to 3,601 s each on 32 vCPUs (AMD EPYC, Intel Xeon).", "single points of a free atom or molecule in VASP, in several spin states (r²SCAN) (1 atoms): 41 s on 16 vCPUs (Intel Xeon).", "a leg of a r²SCAN trajectory in VASP, 17 runs (120 atoms): 4,552 to 7,205 s each on 32 vCPUs (AMD EPYC, Intel Xeon).", "single points in VASP (r²SCAN, r²SCAN+rVV10, PBEsol, RPBE), 2 runs (119 to 120 atoms): 405 to 1,643 s each on 32 vCPUs (AMD EPYC, Intel Xeon).", "single points of a free atom or molecule in VASP, in several spin states (r²SCAN, r²SCAN+rVV10, PBEsol, RPBE) (1 atoms): 55 s on 16 vCPUs (AMD EPYC).", "r²SCAN single point in VASP, with Bader's charges by critic2 (120 atoms): 187 s on 32 vCPUs (AMD EPYC).", "single points in VASP (r²SCAN, HSE06), 2 runs (119 to 120 atoms): 1,295 to 4,621 s each on 32 vCPUs (AMD EPYC, Intel Xeon).", "single points of a free atom or molecule in VASP, in several spin states (r²SCAN, HSE06) (1 atoms): 49 s on 16 vCPUs (Intel Xeon)."]}